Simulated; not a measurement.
{"formula": "In2SiS3", "space_group": "P-1", "property": "Seebeck coefficient against doping and temperature", "of": {"carriers": "electrons"}, "method": {"name": "Boltzmann equation at a constant relaxation time, on HSE06's bands with spin–orbit coupling, as our own script fitted them to its levels and r²SCAN's", "program": "The DFT code and BoltzTraP2 26.3.1", "known_error": "In our only tests with gaps over 1 eV in r²SCAN, on three oxides and TiCoSb, whose gaps reach 2.2 eV, it fell short of all 14 measured coefficients, typically by a third."}, "notes": ["BoltzTraP2 interpolated the bands from 601 k-points that symmetry leaves distinct, and misses further points near the edges by about 2 meV.", "Each mass is that of one parabolic band with as many electrons and the same conductivity or Seebeck coefficient.", "The values without an axis are for grains of all orientations side by side. In so low a symmetry the axes are the conductivity's principal ones, which are found anew at each doping and temperature.", "While one sign of carrier conducts, the coefficient depends on how the relaxation time changes with energy, and not on its length. The second set of values has scattering in proportion to the density of states, which in doped crystals missed measurements by more, nearly always falling short, and sometimes had the wrong sign.", "Doping only moves the Fermi level in the static crystal's bands, which is crude at 10²¹ per cm³. Phonon drag and polarons are left out, and whether the crystal can be so doped or so heated isn't calculated.", "The remaining notes are on the crystal's structure and ground state.", "The gap in r²SCAN+rVV10 is typically 20 to 30% too narrow, by our tests."], "caution": "Some of these results are doubtful; see the notes after them.", "values": {"net_doping_per_cm3": [1e+18, 1e+19, 1e+20, 1e+21], "seebeck_coefficient_microvolt_per_K": {"300 K": [-495, -301, -141, -50], "600 K": [-615, -418, -232, -84], "900 K": [-677, -479, -285, -112]}, "seebeck_coefficient_with_scattering_by_density_of_states_microvolt_per_K": {"300 K": [-423, -230, -71, 10], "600 K": [-523, -327, -143, -10], "900 K": [-588, -390, -199, -38]}, "seebeck_coefficient_by_axis_microvolt_per_K": {"best conducting": {"300 K": [-493, -299, -139, -51], "600 K": [-613, -416, -231, -83], "900 K": [-675, -477, -283, -107]}, "second": {"300 K": [-493, -299, -139, -39], "600 K": [-607, -410, -223, -77], "900 K": [-669, -471, -277, -108]}, "third": {"300 K": [-506, -313, -156, -64], "600 K": [-638, -441, -254, -101], "900 K": [-700, -502, -308, -128]}}, "conductivity_over_relaxation_time_1e18_per_ohm_m_s": {"300 K": [0.056, 0.56, 5.3, 39], "600 K": [0.048, 0.48, 4.6, 33], "900 K": [0.038, 0.38, 3.7, 28]}, "conductivity_over_relaxation_time_by_axis_1e18_per_ohm_m_s": {"best conducting": {"300 K": [0.088, 0.87, 8.3, 61], "600 K": [0.075, 0.75, 7.1, 52], "900 K": [0.059, 0.59, 5.7, 42]}, "second": {"300 K": [0.058, 0.58, 5.5, 35], "600 K": [0.049, 0.48, 4.6, 30], "900 K": [0.037, 0.37, 3.5, 25]}, "third": {"300 K": [0.022, 0.22, 2.2, 21], "600 K": [0.022, 0.22, 2.2, 19], "900 K": [0.019, 0.19, 1.9, 16]}}, "undoped_seebeck_coefficient_microvolt_per_K": {"900 K": -108}, "undoped_seebeck_coefficient_with_scattering_by_density_of_states_microvolt_per_K": {"900 K": -220}, "undoped_seebeck_coefficient_by_axis_microvolt_per_K": {"best conducting": {"900 K": -264}, "second": {"900 K": 146}, "third": {"900 K": -334}}, "undoped_conductivity_over_relaxation_time_1e18_per_ohm_m_s": {"900 K": 0.00017}, "undoped_conductivity_over_relaxation_time_by_axis_1e18_per_ohm_m_s": {"best conducting": {"900 K": 0.00022}, "second": {"900 K": 0.0002}, "third": {"900 K": 7.7e-05}}, "undoped_carriers_of_each_sign_per_cm3": {"900 K": 2400000000000000.0}, "fermi_level_above_the_conduction_band_bottom_eV": {"300 K": [-0.08, -0.02, 0.07, 0.24], "600 K": [-0.23, -0.11, 0.02, 0.21], "900 K": [-0.41, -0.23, -0.05, 0.18]}, "conductivity_mass_in_electron_masses": {"300 K": [0.5, 0.51, 0.53, 0.72], "600 K": [0.58, 0.58, 0.61, 0.84], "900 K": [0.73, 0.74, 0.76, 1.0]}, "seebeck_mass_in_electron_masses": {"300 K": [1.0, 1.0, 1.2, 1.7], "600 K": [1.3, 1.3, 1.4, 1.5], "900 K": [1.4, 1.4, 1.4, 1.4]}, "highest_power_factor_over_relaxation_time_1e10_W_per_m_K2_s": {"300 K": 12, "600 K": 31, "900 K": 42}, "doping_at_that_power_factor_per_cm3": {"300 K": 3e+20, "600 K": 4e+20, "900 K": 4e+20}, "seebeck_coefficient_at_that_power_factor_microvolt_per_K": {"300 K": -96, "600 K": -145, "900 K": -172}, "with_a_coefficient_of_at_least_100_microvolt_per_K": {"highest_power_factor_over_relaxation_time_1e10_W_per_m_K2_s": {"300 K": 12}, "doping_at_that_power_factor_per_cm3": {"300 K": 2e+20}, "seebeck_coefficient_at_that_power_factor_microvolt_per_K": {"300 K": -101}}, "gap_of_these_bands_eV": 1.78}, "structure": {"cell": {"a": 6.272, "b": 6.607, "c": 8.201, "alpha": 113.68, "beta": 93.75, "gamma": 101.52}, "sites": [["In", "2i", -0.0137, 0.1159, 0.3459], ["In", "2i", 0.2857, 0.738, 0.097], ["Si", "2i", 0.4506, 0.5716, 0.6821], ["S", "2i", 0.1219, 0.517, 0.724], ["S", "2i", 0.3246, 0.2708, 0.0784], ["S", "2i", 0.4984, 0.7499, 0.5097]], "relaxed_in": "r²SCAN+rVV10", "starting_structure": "a calculated one from the Alexandria database"}, "ground_state": {"method": "r²SCAN+rVV10", "program": "dft", "energy_above_hull_meV_per_atom": 90, "magnetic_order": "none"}, "notes_on_the_results": {"notes": ["The bands are r²SCAN's, corrected by a fit to HSE06's own levels at 51 k-points. Near the edges the fit misses a point that is left out of it by about 3 meV, on average.", "The bands have a gap of 1.78 eV, against a gap of 1.52 eV in r²SCAN with spin–orbit coupling.", "Within 0.3 eV of their bottom, the conduction bands have minima at a point near k = (−0.17, 0.42, 0.21) (2 valleys), at a point near k = (0.18, 0.03, 0.33) (2 valleys, 0.08 eV higher) and at a point near k = (0.53, −0.42, 0.44) (2 valleys, 0.23 eV higher). Here k is in the reciprocal axes of the conventional cell. Valleys with a barrier of under 15 meV between them count as one.", "The undoped values hang on the gap, and the coefficient above all on the assumption that electrons and holes have the same relaxation time. At 900 K they hold only for a perfect crystal, since a real one's defects can outnumber so few carriers. At 900 K the coefficient can be tens of μV/K off, since the sums count no state over 18 kT from the Fermi level. At 300 and 600 K the gap is too wide for the sums to give them.", "The highest power factor is sought among the dopings of 10¹⁷ to 10²¹ per cm³ that give the coefficient the carriers' own sign, and leave the Fermi level within 0.5 eV of the gap. At 300 K its coefficient is under 100 μV/K in size, so the carriers' own conduction of heat would leave a poor thermoelectric.", "The remaining notes are on the crystal's structure and ground state.", "Another structure of this formula, one built by analogy with a form of Tl₂SiS₃, in space group P-1 too but with its atoms arranged differently, lies 6 meV per atom below the crystal."]}, "run_times": {"this_property": ["r²SCAN single point (12 atoms, 36 k-points): 9 s on 4 vCPUs (AMD EPYC).", "r²SCAN single point (12 atoms, 144 k-points): 8 s on 16 vCPUs (AMD EPYC).", "r²SCAN single point with band energies, 3 runs (12 atoms, 36 k-points): from 8 s (bands at 45 k-points) to 12 s (bands at 151 k-points) on 16 vCPUs (AMD EPYC), summing to 29 s.", "r²SCAN+SOC single point with band energies, 9 runs (12 atoms, 36 k-points): from 10 s (bands at 13 k-points) to 48 s (bands at 133 k-points) on 16 vCPUs, summing to 4.3 min.", "Gaussian-process model of a hybrid's correction to the bands, 3 runs: 2 s each on 4 vCPUs (Intel Xeon), summing to 6 s.", "HSE06+SOC single point with band energies, 2 runs (12 atoms, 12 k-points, light settings): 78 s (bands at 24 k-points) and 97 s (bands at 19 k-points) on 16 vCPUs (AMD EPYC).", "BoltzTraP2, band interpolation and Boltzmann transport (12 atoms, 9 bands, 601 irreducible k-points): 7 s on 4 vCPUs (Intel Xeon).", "BoltzTraP2, band interpolation and search for valleys (12 atoms, 9 bands, 601 irreducible k-points): 4 s on 4 vCPUs (Intel Xeon).", "Together these used 2.1 vCPU-hours."]}}